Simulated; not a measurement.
{"formula": "FeCo", "space_group": "Imma", "property": "orbital make-up of the electronic states", "method": {"name": "r²SCAN, with Löwdin's projections of the states", "program": "our DFT code", "known_error": "In our tests on 61 crystals, our DFT code and VASP agreed within 0.05 eV on a centre and 1 point on a share nine times in ten, but another choice of orbitals often changes a share by 10 to 60% of itself, and typically moves a centre by 0.1 eV, or by 0.3 for an early metal's d and 0.7 for a metal's p."}, "notes": ["Our DFT code projects the states on free atoms' orbitals, made orthogonal by Löwdin's method, and our own script averages over energy, so counts and shares are approximate.", "A shell's centre is the mean energy of the middle 80% of its filled states, over all its element's atoms, and its marks are the means around their 10% and 90% points. Its count includes its share of the bonds, so a formally empty shell has one too.", "Energies are from the Fermi level, and states are counted down to −12 eV. A shell may have gaps between its marks, so its centre is a mean and needn't be a level. Weight in a distant band can pull a mark far out, and the centre too.", "Densities of states are of both spins, and are converged to about 5%, except beside narrow peaks and in dips. Those at the Fermi level are averaged over about 0.1 eV, so beside a steep edge they take in its tail.", "The rest of the states lies in shells that aren't named, such as most elements' outer s, or in no orbital, as between the atoms. Most metals' empty p shells aren't projected on, so their neighbours' counts and shares take in part of that weight.", "The remaining notes are on the crystal's structure and ground state.", "r²SCAN puts the magnetic metals Cr, Fe and Co too low in energy beside many of their compounds, so one that has been made can seem unstable, most of all where that element is among its competing phases.", "r²SCAN can give a metal moments that are too large, or that the real one lacks, and can choose the wrong order."], "structure": {"cell": {"a": 2.826, "b": 4.009, "c": 8.038}, "sites": [["Fe", "4e", 0, 0.25, 0.1222], ["Co", "4e", 0, 0.25, 0.6254]], "relaxed_in": "r²SCAN", "starting_structure": "a calculated one from the Alexandria database"}, "values": {"filled_shells": {"Fe 3d": {"electrons_per_atom": 6.7, "centre_eV": -3.19, "lower_mark_eV": -5.3, "upper_mark_eV": -1.4}, "Co 3d": {"electrons_per_atom": 7.7, "centre_eV": -3.01, "lower_mark_eV": -5.1, "upper_mark_eV": -1.5}}, "states_at_the_fermi_level_per_eV_per_atom": 0.46, "mean_states_per_eV_per_atom_in_ranges_from_the_fermi_level": {"−1.5 to 0 eV": 0.55, "−0.3 to 0 eV": 0.39, "0 to 0.3 eV": 0.53, "0 to 1.5 eV": 0.98}, "shares_at_the_fermi_level_percent": {"Co 3d": 42, "Fe 3d": 37, "the rest": 20}, "states_at_the_fermi_level_per_eV_per_atom_of_its_element": {"Fe 3d": 0.34, "Co 3d": 0.39}}, "ground_state": {"method": "r²SCAN", "program": "our DFT code", "energy_above_hull_meV_per_atom": 54, "magnetic_order": "ferromagnetic"}, "notes_on_the_results": {"notes": ["Within 1.5 eV of the Fermi level the density of states, per eV and atom and averaged over about 0.1 eV, is highest (1.62) at +1.35 eV. Within 1.5 eV of the Fermi level it is lowest (0.31) at −0.50 eV.", "The remaining notes are on the crystal's structure and ground state.", "The crystal lies 54 meV per atom above another structure of this formula, a measured one (COD 9004229) in space group Pm-3m."]}, "run_times": {"this_property": ["Our DFT code, r²SCAN single point with density of states (4 atoms, 13×13×13 k-mesh, 25×25×25 k-mesh for the density of states, spin-polarised): 51 s on 16 vCPUs (AMD EPYC)."]}}